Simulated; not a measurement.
{"formula": "Cs3Na2CuAs2", "space_group": "P6_3/mmc", "property": "band gap", "method": {"name": "HSE06, without phonons or spin–orbit coupling, but for the values that name the coupling", "program": "dft", "known_error": "In our tests on 80 compounds of Cu or Ag, HSE06 missed the measured gap by 0.35 eV on average, and was usually too narrow."}, "structure": {"cell": {"a": 5.558, "c": 20.328}, "sites": [["Cs", "2c", "1/3", "2/3", 0.25], ["Cs", "4f", "1/3", "2/3", 0.0512], ["Na", "4e", 0, 0, 0.1524], ["Cu", "2d", "1/3", "2/3", 0.75], ["As", "4f", "1/3", "2/3", 0.6363]], "relaxed_in": "r²SCAN+rVV10", "starting_structure": "a calculated one, made by putting other elements into a structure from the Materials Project or the Crystallography Open Database and relaxing it with the learned potential PET-OMat"}, "values": {"band_gap_eV": 1.02, "gap_type": "direct", "valence_top_at": "Γ", "conduction_bottom_at": "Γ", "least_direct_gap_eV": 1.02, "band_gap_with_spin_orbit_eV": 0.94}, "ground_state": {"method": "r²SCAN+rVV10", "program": "dft", "energy_above_hull_meV_per_atom": 41, "band_gap_eV": 0.66, "magnetic_order": "none"}, "notes_on_the_results": {"notes": ["The gap with spin–orbit coupling is HSE06's, less the 0.08 eV that the coupling takes from the gap in r²SCAN on this structure."]}, "run_times": {"this_property": ["HSE06 single point with band energies (16 atoms, 50 k-points, bands at 4 k-points): 21 s on 32 vCPUs (AMD EPYC).", "r²SCAN single point, 2 runs (16 atoms): 13 s (32 k-points) and 13 s (98 k-points) on 4 vCPUs (Intel Xeon 6975P-C).", "r²SCAN single point with band energies, 2 runs (16 atoms, 72 k-points): 18 s (bands at 3 k-points) and 37 s (bands at 46 k-points) on 4 vCPUs (Intel Xeon).", "r²SCAN+SOC single point with band energies (16 atoms, 50 k-points, with a search for the band edges over many further k-points): 16 s on 16 vCPUs (AMD EPYC).", "Together these used 21 vCPU-minutes.", "Of these, the runs added for a study of the band edges with spin–orbit coupling (methods run: r²SCAN, r²SCAN+SOC) used 9.7 vCPU-minutes.", "A calculation may also rest on runs that weren't added for it."]}}